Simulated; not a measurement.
{"formula": "Eu3Pd4As4", "space_group": "Pmmm", "property": "magnetic ground state among collinear orders", "method": {"name": "r²SCAN", "program": "dft", "known_error": "On compounds whose moments are Eu's in our tests, it told rightly whether a magnet has a net moment or is an antiferromagnet in 40 of 65, gave a net moment to 25 of the 51 antiferromagnets, and gave moments to all 6 that have no magnetic order. Its competing phases and elements may have used one too. Put on one zero, their energies agreed within 0.13 meV per atom in nine of ten, but about one magnetic run in fifty ended in another state."}, "notes": ["The moments are spins alone, and a site's is that within a sphere whose radius is about 0.4 of its atom's shortest bond.", "A label such as Eu1 counts that element's sites, in the structure's order.", "r²SCAN puts Eu's filled 4f levels too high, which narrows the gap of a compound of divalent Eu or closes it, and its volume can be 5% too small.", "r²SCAN can choose the wrong magnetic order in a metal."], "caution": "Some of these results are doubtful; see the notes after them.", "structure": {"cell": {"a": 4.16, "b": 4.307, "c": 12.764}, "sites": [["Eu", "1a", 0, 0, 0], ["Eu", "2r", 0, 0.5, 0.2987], ["Pd", "1c", 0, 0, 0.5], ["Pd", "1h", 0.5, 0.5, 0.5], ["Pd", "2s", 0.5, 0, 0.1898], ["As", "2s", 0.5, 0, 0.3828], ["As", "2t", 0.5, 0.5, 0.0997]], "relaxed_in": "r²SCAN", "starting_structure": "a calculated one from the Materials Project"}, "values": {"magnetic_order": "antiferromagnetic", "kind_of_order_is_decided_in_this_method": true, "net_moment_μB_per_formula_unit": 0.0, "site_moments_μB": {"Eu1": [6.76, -6.76], "Eu2": [6.76, -6.76]}, "list_of_orders": [{"order": "the ground state's order (spins opposed in all of the Eu1–Eu1 pairs at 4.16 Å, none at 4.31 Å, all of the Eu1–Eu2 pairs at 4.37 Å and all of the Eu2–Eu2 pairs at 5.14 Å)", "energy_meV_per_magnetic_atom": -3.3}, {"order": "spins opposed in all of the Eu1–Eu1 pairs at 4.16 Å, none at 4.31 Å, all of the Eu1–Eu2 pairs at 4.37 Å and none of the Eu2–Eu2 pairs at 5.14 Å", "energy_meV_per_magnetic_atom": -2.7}, {"order": "spins opposed in all of the Eu1–Eu1 pairs at 4.16 Å, none at 4.31 Å, none of the Eu1–Eu2 pairs at 4.37 Å and all of the Eu2–Eu2 pairs at 5.14 Å", "energy_meV_per_magnetic_atom": -1.4}, {"order": "parallel spins", "energy_meV_per_magnetic_atom": 0}]}, "ground_state": {"method": "r²SCAN", "program": "dft", "energy_above_hull_meV_per_atom": 0}, "notes_on_the_results": {"notes": ["By their coarse meshes of k-points, the list's energies can be several meV off.", "Spins are opposed in all of the Eu1–Eu1 pairs at 4.16 Å and in all of the Eu2–Eu2 pairs at 4.16 Å. The spins form alternating (101) layers, 1.2 to 1.6 Å apart.", "This is the lowest state found from 13 collinear starts. The list's distances and energies, per Eu, are from rougher runs with fewer k-points, on the structure relaxed from parallel spins. With the two compared states relaxed and with the full k-points, this state lies 4.3 meV per Eu below parallel spins. The list leaves out further states, from −0.2 up."]}}